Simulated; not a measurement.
{"formula": "LaSi3N5", "space_group": "P2_12_12_1", "property": "barrier to an ion's migration", "of": {"ion": "La", "charge": 3, "mechanism": "vacancy", "path": "the easiest"}, "method": {"name": "r²SCAN in a supercell, on paths from nudged elastic bands in the learned potential PET-MAD", "program": "The DFT code, with UPET 0.3.1 and ASE 3.30 for the paths", "known_error": ""}, "notes": ["The barrier is the least energy, above the lowest form of one isolated vacancy, at which the hops that were found join into an endless path. The energy to make the vacancy, its binding to other defects, and zero-point motion are left out.", "The supercell has 72 atoms and repeats every 9.2 Å, with the crystal's lattice held. The vacancy is made by removing La³⁺, against a uniform background charge, so no polaron goes with it. A real vacancy may take a lower charge than that.", "The potential's own figures and the size corrections come from structures that the learned potential PET-MAD relaxed and DFT didn't. The potential was trained on r²SCAN, and has no notion of charge.", "Each energy has its own size correction, for the strain between the defect and its periodic copies, which the potential finds in a cell of 288 atoms. By a sum over point charges, the charge's interaction with its copies makes the barrier too high by about 2.9 eV divided by the static permittivity, which wasn't calculated.", "Fixed settings of the search for hops, unless a run says otherwise: BFGS relaxes the defect's forms to 0.015 eV/Å or for 150 steps, whichever comes first. Each hop is first relaxed halfway along, in up to 5 of the roomiest ways past the atoms in between. Only hops that may bear on a barrier, and a few more, get a band, by one of those ways. Another way gets one only if its middle lies below that band's top, so a lower way can be missed. A band starts with 5 to 9 images between its ends, and has springs of 1 eV/Å² and the improved tangent. FIRE moves it to 0.3 eV/Å or for 25 steps, and then, with its top image climbing and looser limits for the others, to 0.04 eV/Å or for 80 steps. A band that passes a resting place is split there. A top image that hasn't settled is then moved on its own, by BFGS. A hop is given up if its ends relax to other places, if over 0.12 eV/Å is left on its top image, or if an atom jumps over 2.2 Å between images. In a larger cell BFGS relaxes each form and saddle to 0.01 eV/Å or for 110 steps, with a saddle kept from moving along its unstable mode, or along its band if none is found. It counts as lost there if its fastest atom's distance to one of its 4 nearest neighbours changes by over 0.3 Å. Any band still running 120 minutes into the search is stopped, and so is any relaxation at 180 minutes.", "Fixed settings of the denser bands in PET-MAD: up to 12 hops that still have no saddle, and may decide the easiest path or the barrier that was asked for, get such bands from two starts, and keep the lower. Those have 7 to 35 images between their ends, whatever number the run has set, and springs of 5 eV/Å². FIRE moves them whole for up to 250 steps, and only then do their top images climb, by BFGS. They are given up 220 minutes into the search, and in this potential the search's other two limits on time are 180 minutes longer than usual.", "Fixed settings of DFT's correction of a hop: it takes up to 10 quasi-Newton steps, which start from the potential's force constants and move no atom over 0.2 Å. They end once the next is predicted to change the energy by under 0.02 eV, or 0.06 after the last that is allowed, and that change is added. A saddle whose first forces reach 0.15 eV/Å (rms) is also tested by a step off it, if any step is left.", "The remaining notes are on the crystal's structure and ground state.", "The gap in r²SCAN is typically 20 to 30% too narrow, by our tests."], "caution": "Some of these results are doubtful; see the notes after them.", "structure": {"cell": {"a": 4.813, "b": 7.849, "c": 11.308}, "sites": [["La", "4a", 0.0033, 0.0592, 0.1686], ["Si", "4a", 0.0092, 0.1624, 0.8404], ["Si", "4a", 0.0194, 0.2935, 0.5834], ["Si", "4a", 0.0184, 0.4676, 0.0414], ["N", "4a", 0.0387, 0.3421, 0.9218], ["N", "4a", 0.158, 0.2071, 0.7068], ["N", "4a", 0.1673, 0.3896, 0.1667], ["N", "4a", 0.1793, 0.9826, 0.9081], ["N", "4a", 0.1963, 0.6517, 0.9924]], "relaxed_in": "r²SCAN", "starting_structure": "a calculated one from the Materials Project"}, "values": {"barrier_eV": 3.28, "path_crosses_the_crystal": "along b", "hops_calculated_in_DFT": [{"between": "two La sites", "length_Å": 4.34, "saddle_above_the_lowest_form_eV": 3.28}], "neighbours_of_the_moving_ion": {"at_the_limiting_saddle": "2 N at 2.16 to 2.27 Å, 3 more N at 2.56 to 2.84 Å and 6 Si at 2.85 to 3.25 Å", "nearest_other_atom_there": "N at 2.86 Å", "nearest_N_there_had_they_not_moved": "1.86 Å", "nearest_N_when_it_is_on_its_lattice_site": "4 at 2.43 to 2.71 Å"}, "size_correction_in_the_barrier_eV": -0.08, "by_the_learned_potential_alone": {"barrier_eV": 3.25, "energies_along_the_limiting_hop_without_size_correction_eV": [0.03, 0.43, 1.24, 2.01, 2.65, 3.13, 3.33, 2.34, 1.11, 0.37, 0.0], "limiting_hop_bows_by_Å": 0.8}}, "ground_state": {"method": "r²SCAN", "program": "dft", "energy_above_hull_meV_per_atom": 0, "magnetic_order": "none"}, "notes_on_the_results": {"notes": ["On the potential's vacancy and saddle, r²SCAN found forces of 0.36 eV/Å (rms). Relaxing them in r²SCAN moved atoms by up to 0.07 Å. That took 2 steps for the vacancy and 2 steps for the saddle.", "No barrier is given for all three directions, since the search in the learned potential found no path in all three directions among the hops of up to 6.3 Å that it screened. It dropped 4 of those, for lying over about 5 eV halfway or for sliding to another resting place. Longer hops weren't tried.", "The potential's own barrier is rough, as any over 3 eV is, since a potential learns few cells that are so squeezed.", "In the supercell the potential has 3.33 eV for the saddle that limits its own easiest path, and on the same structures, with no atom moved, a second potential, PET-OMat, has 3.17 eV.", "The search follows a limited number of forms and hops, and can miss a lower path. Of 5 candidate hops, 1 was followed to a saddle."]}, "run_times": {"this_property": ["The learned potential PET-MAD, relaxations and nudged elastic bands for a vacancy's hops, then single points of the smaller cell in PET-OMat (71 atoms, at least 1 path, minima and saddles relaxed again with 287 atoms): 4.1 min on 16 vCPUs (AMD EPYC).", "The learned potential PET-MAD, finite-difference Hessian to precondition DFT's steps, 2 runs (71 atoms): 53 to 62 s each on 4 vCPUs (Intel Xeon).", "r²SCAN single point, 7 runs (71 atoms, 1 k-point, charged cell): 12 to 17 s each on 4 vCPUs (AMD EPYC), summing to 1.8 min.", "Together these used 80 vCPU-minutes."]}}